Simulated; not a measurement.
{"formula": "Mg2PtNpO8", "space_group": "Cmmm", "property": "electric field gradients and quadrupole couplings", "method": {"name": "r²SCAN", "program": "dft", "known_error": "In our tests on 74 crystals, none a known magnet or with a U, 83 quadrupole couplings lay typically 10% from the measured ones, but small ones can be far off, and in four salts with nearly degenerate d orbitals Fe's Mössbauer splittings were mostly 1.6 to 3 times too large."}, "notes": ["The gradients are for atoms at rest. Vzz is the tensor's principal value of largest size. A coupling is the size of eQVzz/h, for the isotope's tabulated quadrupole moment Q (Stone, IAEA, INDC(NDS)-0833, 2021). A site's number counts its element's sites in the structure's order.", "Spin–orbit coupling is left out, which can move the gradients at and beside Pt and Np. In our tests it moved some heavy elements' by next to nothing, and Bi's in Bi₂Se₃ by over half.", "The gradients are those of the magnetic state, whose order, uneven filling of the orbitals or slight distortion can give a site a gradient or an asymmetry that the structure's symmetry forbids. Where it makes a site's atoms differ, the largest is given. An NQR line leaves out the hyperfine field of that order, which would split it.", "The remaining notes are on the crystal's structure and ground state.", "A partly filled 5f shell has several states in r²SCAN, and a calculation can end in one that is up to 0.1 eV per atom above the lowest, with another gap and another ranking of the magnetic orders.", "The ground state's moments on neptunium are the spins alone, without the orbital moments that spin–orbit coupling brings. The real moments on neptunium, and their order, may be quite different, or they may vanish.", "r²SCAN puts the filled 5f levels of neptunium too high and the empty ones too low, which can close a gap.", "Without a U, r²SCAN can turn an insulating oxide or halide with moments into a metal.", "The magnetic orders were compared without spin–orbit coupling, which is strong on Pt, and can change which is lowest.", "r²SCAN can give a metal moments that are too large, or that the real one lacks, and can choose the wrong order."], "caution": "Some of these results are doubtful; see the notes after them.", "structure": {"cell": {"a": 6.507, "b": 6.777, "c": 6.33}, "sites": [["Mg", "4k", 0, 0, 0.2415], ["Pt", "2b", 0.5, 0, 0], ["Np", "2c", 0.5, 0, 0.5], ["O", "4g", 0.2118, 0, 0], ["O", "4h", 0.2027, 0, 0.5], ["O", "8n", 0, 0.3042, 0.2355]], "relaxed_in": "r²SCAN", "starting_structure": "a calculated one from the Alexandria database"}, "values": {"sites": {"Mg": {"Vzz_1e21_V_per_m2": 0.34, "asymmetry": 0.54, "Vzz_axis": "along a", "isotope": "25Mg", "quadrupole_coupling_size_MHz": 1.64, "highest_NQR_line_MHz": 0.468}, "Pt": {"Vzz_1e21_V_per_m2": null}, "Np": {"Vzz_1e21_V_per_m2": null}, "O1": {"Vzz_1e21_V_per_m2": 6.59, "asymmetry": 0.63, "isotope": "17O", "quadrupole_coupling_size_MHz": 4.08, "highest_NQR_line_MHz": 1.15}, "O2": {"Vzz_1e21_V_per_m2": 3.56, "asymmetry": 0.17, "isotope": "17O", "quadrupole_coupling_size_MHz": 2.2, "highest_NQR_line_MHz": 0.657}, "O3": {"Vzz_1e21_V_per_m2": 11.8, "asymmetry": 0.41, "isotope": "17O", "quadrupole_coupling_size_MHz": 7.31, "highest_NQR_line_MHz": 2.13}}}, "ground_state": {"method": "r²SCAN", "program": "dft", "energy_above_hull_meV_per_atom": 93, "magnetic_order": "antiferromagnetic"}, "notes_on_the_results": {"notes": ["In 10²¹ V/m², Vzz comes out as +17.7 (asymmetry 0.66) at Pt. That isn't given as a value, since it's what is left of large parts that cancel, on which our codes have disagreed.", "In 10²¹ V/m², Vzz comes out as −66.7 (asymmetry 0.42) at Np. That isn't given as a value, since the f shell may be partly filled, and this calculation can't be relied on for which of its orbitals are filled.", "At O1, O2 and O3, a coarser mesh of k-points may change the gradient by up to a quarter, or by 0.04 × 10²¹ V/m² where it is small.", "The remaining notes are on the crystal's structure and ground state.", "Spin–orbit coupling takes the ground state's density of states at the Fermi level from 0.25 to 0.39 per eV per atom."]}, "run_times": {"this_property": ["r²SCAN single point with electric field gradients, 2 runs (24 atoms, spin-polarised): 76 s (336 k-points) and 2.0 min (686 k-points) on 16 vCPUs (Intel Xeon)."]}}